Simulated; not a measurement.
{"formula": "CaZn2", "space_group": "Imma", "property": "the elastic constants, and the bulk, shear and Young's moduli", "method": {"name": "small strains, starting from the crystal as relaxed in PBEsol", "program": "our DFT code", "run_in": "PBEsol", "as_run": ["Our DFT code strained the relaxed crystal, in PBEsol."], "in_general": "The cell is strained slightly along each independent direction, its atoms are relaxed, and the elastic constants are read from the stresses, in the ground state's own method and magnetic order. The moduli are Hill's means for a dense polycrystal at 0 K. They say how a perfect crystal gives at first, and nothing of when it yields or breaks. Our DFT code, VASP or ABINIT gives the forces and stresses, and our own scripts fit the constants to them. Outside our DFT code they also relax the atoms, and they correct VASP's stress for its cutoff."}, "notes": ["Our DFT code strained the relaxed crystal, in PBEsol."], "values": {"bulk_modulus_in_GPa": 51, "shear_modulus_in_GPa": 27, "Young's_modulus_in_GPa": 68}, "structure": {"cell": {"a": 4.509, "b": 7.245, "c": 7.372}, "sites": [["Ca", "4e", 0, 0.25, 0.0524], ["Zn", "8h", 0, 0.0636, 0.6636]], "relaxed_in": "PBEsol", "starting_structure": "a calculated one from the Materials Project"}, "notes_on_the_results": {"notes": ["Elastic constants in GPa (atoms relaxed under strains of about 2%, x along a and y in the plane of a and b): C₁₁ = 117, C₁₂ = 15.1, C₁₃ = 36.7, C₂₂ = 95.5, C₂₃ = 36.5, C₃₃ = 76.1, C₄₄ = 23.9, C₅₅ = 33.9, C₆₆ = 17.4.", "A polycrystal, by Hill's mean: bulk modulus 51.5 GPa, shear modulus 26.8 GPa, Young's modulus 68.4 GPa, Poisson's ratio 0.28."]}, "run_times": {"this_calculation": ["Our DFT code, PBEsol relaxation in a fixed cell for the elastic constants, 6 runs (6 atoms, 15×15×15 k-mesh): from 30 s (3 steps) to 1.7 min (5 steps) on 16 vCPUs, summing to 7.1 min."]}}